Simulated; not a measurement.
{"formula": "Ba2MgZn3", "space_group": "Cmcm", "property": "electric field gradients and quadrupole couplings", "method": {"name": "r²SCAN", "program": "dft", "known_error": "In our tests on 74 crystals, 83 quadrupole couplings of various elements lay typically 10% from the measured ones, and within 25% four times in five, though small ones can be far off."}, "notes": ["The gradients are for atoms at rest. Vzz is the tensor's principal value of largest size. A coupling is the size of eQVzz/h, for the isotope's tabulated quadrupole moment Q (Stone, IAEA, INDC(NDS)-0833, 2021). A site's number counts its element's sites in the structure's order."], "caution": "Some of these results are doubtful; see the notes after them.", "values": {"sites": {"Ba": {"Vzz_1e21_V_per_m2": -3.93, "asymmetry": 0.57, "isotope": "137Ba", "quadrupole_coupling_size_MHz": 22.4, "highest_NQR_line_MHz": 11.8}, "Mg": {"Vzz_1e21_V_per_m2": 1.67, "asymmetry": 0.14, "isotope": "25Mg", "quadrupole_coupling_size_MHz": 8.04, "highest_NQR_line_MHz": 2.4}, "Zn1": {"Vzz_1e21_V_per_m2": 3.73, "asymmetry": 0.01, "Vzz_axis": "at 84° to its shortest bond (to Zn)", "isotope": "67Zn", "quadrupole_coupling_size_MHz": 11.0, "highest_NQR_line_MHz": 3.3}, "Zn2": {"Vzz_1e21_V_per_m2": 2.5, "asymmetry": 0.94, "Vzz_axis": "along b", "isotope": "67Zn", "quadrupole_coupling_size_MHz": 7.36, "highest_NQR_line_MHz": 1.97}}}, "structure": {"cell": {"a": 16.341, "b": 8.055, "c": 5.347}, "sites": [["Ba", "8g", 0.1593, 0.3162, 0.25], ["Mg", "4c", 0, 0.674, 0.25], ["Zn", "4a", 0, 0, 0], ["Zn", "8g", 0.1316, 0.9169, 0.25]], "relaxed_in": "r²SCAN", "starting_structure": "a calculated one from the Alexandria database"}, "ground_state": {"method": "r²SCAN", "program": "dft", "energy_above_hull_meV_per_atom": 42, "magnetic_order": "none"}, "notes_on_the_results": {"notes": ["At Ba and Mg, a coarser mesh of k-points may change the gradient by up to a quarter, or by 0.04 × 10²¹ V/m² where it is small.", "Where the asymmetry is near 1, Vzz's sign and axis say little."]}, "run_times": {"this_property": ["r²SCAN single point with electric field gradients (12 atoms, 540 k-points): 22 s on 16 vCPUs (AMD EPYC).", "r²SCAN single point with electric field gradients (12 atoms, 240 k-points): 40 s on 4 vCPUs (AMD EPYC).", "Together these used 8.5 vCPU-minutes."]}}